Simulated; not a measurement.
{"formula": "BaCaMgAsP", "space_group": "Cmc2_1", "property": "piezoelectric response", "method": {"name": "r²SCAN+rVV10, from the Berry phases and stresses of strained cells, the Born charges and the vibrations at Γ, at 0 K, with the response to a field in r²SCAN", "program": "dft", "known_error": "In our tests of r²SCAN on three crystals like wurtzite, d₃₃ was 2 to 20% from the measured one, and a soft crystal's coefficients, or those whose electrons' and atoms' parts largely cancel, can be much further off."}, "notes": ["The coefficients are the independent ones of one domain, in Voigt's notation, with x along a and y in the plane of a and b. e is for a held strain, and d for a free crystal. Both change sign in the inverted crystal."], "caution": "The crystal's structure or ground state is in some doubt; see the notes after the results.", "structure": {"cell": {"a": 4.394, "b": 17.381, "c": 7.118}, "sites": [["Ba", "4a", 0, 0.2018, 0], ["Ca", "4a", 0, 0.0287, 0.309], ["Mg", "4a", 0, 0.4066, 0.1412], ["As", "4a", 0, 0.4443, 0.5171], ["P", "4a", 0, 0.1613, 0.5511]], "relaxed_in": "r²SCAN+rVV10", "starting_structure": "a calculated one from the Open Quantum Materials Database"}, "values": {"largest_longitudinal_e_C_per_m2": 0.74, "largest_longitudinal_d_pC_per_N": 21.8, "largest_shear_d_pC_per_N": 30.8, "size_of_hydrostatic_d_pC_per_N": 7.7, "largest_longitudinal_g_mV_m_per_N": 121, "largest_thickness_coupling_k2_percent": 6.2, "largest_shear_thickness_coupling_k2_percent": 11.3, "largest_clamped_film_e31f_C_per_m2": 1.07, "largest_harvesting_figure_GPa": 7.0, "e_C_per_m2": {"e15": 0.06, "e24": 0.24, "e31": -0.13, "e32": 0.65, "e33": -0.74}, "d_pC_per_N": {"d15": 1.7, "d24": 9.5, "d31": -1.6, "d32": 15.6, "d33": -21.8}, "elastic_constants_GPa": {"C11": 104, "C12": 38.6, "C13": 26.0, "C22": 88.4, "C23": 30.8, "C33": 54.0, "C44": 25.2, "C55": 36.3, "C66": 45.8}}, "ground_state": {"method": "r²SCAN+rVV10", "program": "dft", "energy_above_hull_meV_per_atom": 4, "magnetic_order": "none"}, "notes_on_the_results": {"notes": ["The longitudinal e is largest in size along c, at −0.74 C/m². Of that, +0.01 comes from the electrons with the atoms held, and −0.75 from the atoms' shifts, to which the vibration at 67 cm⁻¹ (62% Ba and 21% As, by kinetic energy) gives −0.64.", "A plate's most nearly longitudinal thickness vibration has a coupling k² of up to 6.2%, with the plate's normal along c. Along it, the static permittivity with the cell held is 17.3, and the stiffness against stretching is 54 GPa. A shear thickness vibration's k² is up to 11.3%, with the normal along (x, y, z) = (0.00, 0.51, 0.86). Its motion is along (x, y, z) = (0.00, 0.75, −0.66), with an e of 0.61 C/m² in size and a stiffness at zero field of 19.4 GPa. The static permittivity along that normal is 17.1.", "In a film that its substrate holds in the plane, the transverse coefficient e₃₁,f, which is the charge on its faces for a stretch in the plane, is up to 1.07 C/m² in size, with the film's normal along c. With that normal, e₃₁,f is +1.07 C/m² for a stretch along (x, y, z) = (0.00, 1.00, 0.00), against +0.23 for one across that. Of the +1.07, −0.03 comes from the electrons with the atoms held, and +1.10 from the atoms' shifts, to which the vibration at 67 cm⁻¹ (62% Ba and 21% As, by kinetic energy) gives +0.79. The harvesting figure e₃₁,f²/ε is up to 7.0 GPa, with the normal along c, where the film's relative permittivity is 18.4.", "In size, the largest longitudinal d is 21.8 pC/N, along c. The largest voltage coefficient g of a plate with electrodes on its faces, which is d over the free crystal's permittivity, both along its normal, is 121 mV m/N, along c. The largest shear coefficient of any cut is 30.8 pC/N in size, with the field along (x, y, z) = (0.00, 0.55, 0.84), and the shear in a plane that contains the field. The hydrostatic coefficient, which is the polarisation that an equal pressure on all sides gives, is 7.7 pC/N in size. For a field along the polar axis, in whichever sense gives the larger result, the least of the three principal strain coefficients is −15.6 pC/N.", "The remaining notes are on the crystal's structure and ground state.", "At its size, the gap in r²SCAN+rVV10 is typically 20 to 40% too narrow, by our tests, and can be under half the real one."]}, "run_times": {"this_property": ["r²SCAN+rVV10 finite-difference Γ-point phonons with their ground state (10 atoms, 120 k-points): 4.5 min on 16 vCPUs (Intel Xeon).", "r²SCAN DFPT permittivity and Born charges with their ground state (10 atoms, 120 k-points, further k-points of its own for the field's response): 30 s on 16 vCPUs (AMD EPYC).", "r²SCAN+rVV10 single point with Berry-phase polarisation, 7 runs (10 atoms, 320 k-points): 11 to 41 s each on 16 vCPUs, summing to 2.9 min.", "Together these used 2.1 vCPU-hours."]}}